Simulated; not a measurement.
{"formula": "C14H11N3O2", "space_group": "P-1", "property": "electric field gradients and quadrupole couplings", "method": {"name": "r²SCAN+rVV10", "program": "dft", "known_error": "In our tests on 74 crystals, 83 quadrupole couplings of various elements lay typically 10% from the measured ones, and within 25% four times in five, though small ones can be far off."}, "notes": ["The gradients are for atoms at rest. Vzz is the tensor's principal value of largest size. A coupling is the size of eQVzz/h, for the isotope's tabulated quadrupole moment Q (Stone, IAEA, INDC(NDS)-0833, 2021). A site's number counts its element's sites in the structure's order.", "Our tests had no ²H, and no ¹⁴N in a molecule. Where water or a CH₃, NH₃ or NH₄ group turns, a measured coupling is an average, and can be far smaller.", "The remaining notes are on the crystal's structure and ground state.", "In a crystal of molecules, the gap in r²SCAN+rVV10 was typically 35 to 45% narrower than by G₀W₀ in our tests."], "caution": "Some of these results are doubtful; see the notes after them.", "structure": {"cell": {"a": 7.716, "b": 8.264, "c": 9.827, "alpha": 84.89, "beta": 82.41, "gamma": 71.36}, "sites": [["C", "2i", 0.0231, 0.3999, 0.1739], ["C", "2i", 0.0515, 0.2881, 0.0694], ["C", "2i", 0.0904, 0.7687, 0.9576], ["C", "2i", 0.0998, 0.7669, 0.3945], ["C", "2i", 0.1177, 0.9195, 0.3322], ["C", "2i", 0.1472, 0.5427, 0.7489], ["C", "2i", 0.2514, 0.6201, 0.3774], ["C", "2i", 0.2609, 0.708, 0.8817], ["C", "2i", 0.282, 0.9263, 0.255], ["C", "2i", 0.2928, 0.5945, 0.777], ["C", "2i", 0.4148, 0.6295, 0.2984], ["C", "2i", 0.4341, 0.781, 0.2365], ["C", "2i", 0.4399, 0.3646, 0.3805], ["C", "2i", 0.4755, 0.82, 0.5875], ["H", "2i", 0.0262, 0.2402, 0.5451], ["H", "2i", 0.0031, 0.0365, 0.3434], ["H", "2i", 0.0734, 0.8552, 0.0385], ["H", "2i", 0.135, 0.4417, 0.1966], ["H", "2i", 0.1849, 0.2443, 0.0102], ["H", "2i", 0.1681, 0.4618, 0.6631], ["H", "2i", 0.291, 0.047, 0.2073], ["H", "2i", 0.3392, 0.8468, 0.5539], ["H", "2i", 0.4626, 0.8982, 0.6746], ["H", "2i", 0.4353, 0.142, 0.4953], ["H", "2i", 0.4403, 0.2125, 0.8243], ["O", "2i", 0.3679, 0.9206, 0.9357], ["O", "2i", 0.4396, 0.336, 0.0777], ["N", "2i", 0.2726, 0.4539, 0.4275], ["N", "2i", 0.4073, 0.7683, 0.9152], ["N", "2i", 0.4662, 0.5365, 0.6985]], "relaxed_in": "r²SCAN+rVV10", "starting_structure": "a measured one from the Crystallography Open Database"}, "values": {"sites": {"C1": {"Vzz_1e21_V_per_m2": 3.63, "asymmetry": 0.09}, "C2": {"Vzz_1e21_V_per_m2": 3.23, "asymmetry": 0.1}, "C3": {"Vzz_1e21_V_per_m2": 3.03, "asymmetry": 0.36}, "C4": {"Vzz_1e21_V_per_m2": 2.62, "asymmetry": 0.18}, "C5": {"Vzz_1e21_V_per_m2": 2.51, "asymmetry": 0.09}, "C6": {"Vzz_1e21_V_per_m2": 3.2, "asymmetry": 0.31}, "C7": {"Vzz_1e21_V_per_m2": -2.05, "asymmetry": 0.58}, "C8": {"Vzz_1e21_V_per_m2": -2.77, "asymmetry": 0.88}, "C9": {"Vzz_1e21_V_per_m2": 2.69, "asymmetry": 0.03}, "C10": {"Vzz_1e21_V_per_m2": -2.51, "asymmetry": 0.29}, "C11": {"Vzz_1e21_V_per_m2": -2.83, "asymmetry": 0.24}, "C12": {"Vzz_1e21_V_per_m2": 2.17, "asymmetry": 0.32}, "C13": {"Vzz_1e21_V_per_m2": -2.63, "asymmetry": 0.16}, "C14": {"Vzz_1e21_V_per_m2": 1.01, "asymmetry": 0.43}, "H1": {"Vzz_1e21_V_per_m2": 2.84, "asymmetry": 0.05, "isotope": "2H", "quadrupole_coupling_size_MHz": 0.196, "highest_NQR_line_MHz": 0.15}, "H2": {"Vzz_1e21_V_per_m2": 2.9, "asymmetry": 0.07, "isotope": "2H", "quadrupole_coupling_size_MHz": 0.201, "highest_NQR_line_MHz": 0.154}, "H3": {"Vzz_1e21_V_per_m2": 2.82, "asymmetry": 0.06, "isotope": "2H", "quadrupole_coupling_size_MHz": 0.195, "highest_NQR_line_MHz": 0.149}, "H4": {"Vzz_1e21_V_per_m2": 2.87, "asymmetry": 0.04, "isotope": "2H", "quadrupole_coupling_size_MHz": 0.198, "highest_NQR_line_MHz": 0.151}, "H5": {"Vzz_1e21_V_per_m2": 2.88, "asymmetry": 0.04, "isotope": "2H", "quadrupole_coupling_size_MHz": 0.199, "highest_NQR_line_MHz": 0.151}, "H6": {"Vzz_1e21_V_per_m2": 2.7, "asymmetry": 0.06, "isotope": "2H", "quadrupole_coupling_size_MHz": 0.187, "highest_NQR_line_MHz": 0.143}, "H7": {"Vzz_1e21_V_per_m2": 2.9, "asymmetry": 0.06, "isotope": "2H", "quadrupole_coupling_size_MHz": 0.201, "highest_NQR_line_MHz": 0.153}, "H8": {"Vzz_1e21_V_per_m2": 2.74, "asymmetry": 0.03, "isotope": "2H", "quadrupole_coupling_size_MHz": 0.189, "highest_NQR_line_MHz": 0.143}, "H9": {"Vzz_1e21_V_per_m2": 2.76, "asymmetry": 0.05, "isotope": "2H", "quadrupole_coupling_size_MHz": 0.191, "highest_NQR_line_MHz": 0.146}, "H10": {"Vzz_1e21_V_per_m2": 2.87, "asymmetry": 0.04, "isotope": "2H", "quadrupole_coupling_size_MHz": 0.198, "highest_NQR_line_MHz": 0.151}, "H11": {"Vzz_1e21_V_per_m2": 2.91, "asymmetry": 0.06, "isotope": "2H", "quadrupole_coupling_size_MHz": 0.201, "highest_NQR_line_MHz": 0.154}, "O1": {"Vzz_1e21_V_per_m2": -22.6, "asymmetry": 0.6, "isotope": "17O", "quadrupole_coupling_size_MHz": 14.0, "highest_NQR_line_MHz": 3.96}, "O2": {"Vzz_1e21_V_per_m2": -22.5, "asymmetry": 0.62, "isotope": "17O", "quadrupole_coupling_size_MHz": 13.9, "highest_NQR_line_MHz": 3.93}, "N1": {"Vzz_1e21_V_per_m2": -7.27, "asymmetry": 0.21, "Vzz_axis": "at 52° to its shortest bond (to C)", "isotope": "14N", "quadrupole_coupling_size_MHz": 3.59, "highest_NQR_line_MHz": 2.88}, "N2": {"Vzz_1e21_V_per_m2": -2.24, "asymmetry": 0.25, "Vzz_axis": "at 62° to its shortest bond (to O)", "isotope": "14N", "quadrupole_coupling_size_MHz": 1.1, "highest_NQR_line_MHz": 0.898}, "N3": {"Vzz_1e21_V_per_m2": -7.98, "asymmetry": 0.17, "Vzz_axis": "at 86° to its shortest bond (to C)", "isotope": "14N", "quadrupole_coupling_size_MHz": 3.95, "highest_NQR_line_MHz": 3.13}}}, "ground_state": {"method": "r²SCAN+rVV10", "program": "dft", "energy_above_hull_meV_per_atom": 316, "magnetic_order": "none"}, "notes_on_the_results": {"notes": ["By Löwdin's projections, N1's p orbital along the axis of Vzz holds 1.57 electrons, and the two across it 1.18 each on average; N2's p orbital along the axis of Vzz holds 1.13 electrons, and the two across it 1.06 each on average; N3's p orbital along the axis of Vzz holds 1.54 electrons, and the two across it 1.18 each on average. These counts move charge from anions to cations, so they compare only between sites with like neighbours, and to about 0.03 electron. In our tests such counts followed large changes of a gradient, but not always those of about 10%.", "Where the asymmetry is near 1, Vzz's sign and axis say little."]}, "run_times": {"this_property": ["r²SCAN+rVV10 single point with electric field gradients (60 atoms, 72 k-points): 26 s on 16 vCPUs (AMD EPYC).", "r²SCAN+rVV10 single point (60 atoms, 72 k-points): 42 s on 16 vCPUs (AMD EPYC).", "Together these used 18 vCPU-minutes."]}}